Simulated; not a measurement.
{"formula": "BaCuAsS3", "space_group": "Pbam", "property": "refractive index and optical absorption", "method": {"name": "r²SCAN by independent particles, moved to HSE06's gap, without excitons, local fields, phonons or spin–orbit coupling", "program": "dft", "known_error": "In our tests on 54 crystals with direct gaps over 1.2 eV, it missed the refractive index measured below the gap by 3% on average, while Abbe numbers were about a quarter too high, and absorption near the edge was often only half the measured."}, "notes": ["The onsets share the error of HSE06's gap. In our tests on 80 compounds of Cu or Ag, HSE06 missed the measured gap by 0.35 eV on average, and was usually too narrow.", "The remaining notes are on the crystal's structure and ground state.", "r²SCAN puts Cu's and Ag's filled d levels too high, so such a compound's gap is typically 0.6 to 1.1 eV too narrow, and can close."], "structure": {"cell": {"a": 11.617, "b": 12.328, "c": 8.305}, "sites": [["Ba", "4g", 0.0047, 0.1687, 0], ["Ba", "4h", 0.1712, 0.5268, 0.5], ["Cu", "8i", 0.2381, 0.321, 0.2449], ["As", "4g", 0.2082, 0.5424, 0], ["As", "4h", 0.0097, 0.2239, 0.5], ["S", "4g", 0.2375, 0.7295, 0], ["S", "4h", 0.1886, 0.7777, 0.5], ["S", "8i", 0.0391, 0.3402, 0.2916], ["S", "8i", 0.1725, 0.9921, 0.2014]], "relaxed_in": "r²SCAN", "starting_structure": "a guess, made by putting other elements into another crystal's structure, and relaxing or resizing it with learned potentials"}, "values": {"refractive_index_at_long_wavelengths": 2.42, "electronic_permittivity": 5.87, "refractive_index_at_589_nm": 2.61, "refractive_index_at_589_nm_by_polarisation": {"along a": 2.57, "along b": 2.63, "along c": 2.64}, "birefringence_at_long_wavelengths": 0.062, "birefringence_at_589_nm": 0.07, "abbe_number": null, "onset_of_direct_absorption_at_1_per_μm_eV": 2.53, "onset_above_band_gap_eV": 0.27, "onset_of_direct_absorption_at_10_per_μm_eV": 3.13, "direct_absorption_at_589_nm_per_μm": 0, "efficiency_of_an_ideal_solar_cell_0.5_μm_thick_by_direct_absorption_percent": 11.9}, "ground_state": {"method": "r²SCAN", "program": "dft", "energy_above_hull_meV_per_atom": 0, "magnetic_order": "none"}, "notes_on_the_results": {"notes": ["Every transition is moved up by 0.78 eV, which makes the least direct gap 2.26 eV, as in HSE06. That is also its band gap.", "The transition across r²SCAN's least direct gap, at Γ, is weak: its Kane energy 2|p|²/m is 0.09 eV, as a mean over polarisations (0.08 along a, 0.18 along b and 0.00 along c). That is summed over the 2 transitions within about 0.03 eV of the lowest. The first transition at that point whose mean Kane energy is 1 eV or more lies 1.36 eV higher.", "Some polarisation reaches 1 per μm at 2.47 eV, and at 2.57 eV all of them do, a spread of 0.10 eV. By axis, it is first reached at 2.47 eV along a, 2.56 eV along b and 2.57 eV along c.", "Up to 9 eV, the mean ε₂, smoothed by 0.1 eV, has peaks of 5.7 at 4.1 eV and 7.6 at 8.4 eV.", "The mean index rises by 0.2173 from 656 to 486 nm, for an Abbe number of 7.4, which doesn't count, since the crystal absorbs at or near those wavelengths.", "Sunlight (AM1.5G) offers 9.7 mA/cm² above the band gap of 2.26 eV, of which a film 500 nm thick on a mirror, with no reflection at its front, absorbs 6.6. With only the radiative loss of a perfect absorber with that gap, a film's efficiency would be 11.9%."]}, "run_times": {"this_property": ["HSE06 single point with band energies (48 atoms, 4 k-points, bands at 6 k-points): 2.3 min on 32 vCPUs (Intel Xeon).", "r²SCAN single point with independent-particle optics (48 atoms, 16 k-points, 504 bands, k·p interpolation between the k-points): 3.8 min on 16 vCPUs (Intel Xeon).", "r²SCAN single point with independent-particle optics (48 atoms, 16 k-points, 1 k-point for the optics, 110 empty bands): 72 s on 16 vCPUs (Intel Xeon).", "Together these used 2.6 vCPU-hours."]}}